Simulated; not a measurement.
{"formula": "C10H24Mn2O14", "space_group": "P-1", "property": "altermagnetism and spin splitting", "method": {"name": "r²SCAN+rVV10", "program": "dft", "known_error": "Its classing of a given order agreed with a second analysis for all 137 antiferromagnets in our tests, so it is as sure as the calculated order and structure."}, "notes": ["These values belong to the calculated collinear order, which may well not be the real one, and another order would have others.", "The remaining notes are on the crystal's structure and ground state.", "Without a U, the gap in r²SCAN+rVV10 of a compound with moments on an open d shell can be several times too narrow.", "r²SCAN+rVV10 can choose the wrong magnetic order, or give one to a crystal that really has none."], "structure": {"cell": {"a": 7.569, "b": 7.818, "c": 7.77, "alpha": 85.07, "beta": 81.72, "gamma": 70.67}, "sites": [["Mn", "2i", 0.2207, 0.1571, 0.1176], ["H", "2i", 0.0157, 0.3519, 0.8566], ["H", "2i", 0.0624, 0.8149, 0.089], ["H", "2i", 0.1898, 0.0932, 0.7359], ["H", "2i", 0.1937, 0.9201, 0.6477], ["H", "2i", 0.2048, 0.4515, 0.4888], ["H", "2i", 0.3001, 0.3737, 0.6835], ["H", "2i", 0.3165, 0.0908, 0.4469], ["H", "2i", 0.3031, 0.5795, 0.9399], ["H", "2i", 0.3434, 0.5208, 0.1542], ["H", "2i", 0.3663, 0.6836, 0.4412], ["H", "2i", 0.4435, 0.6331, 0.6465], ["H", "2i", 0.5081, 0.0779, 0.3279], ["C", "2i", 0.0787, 0.6237, 0.698], ["C", "2i", 0.2511, 0.4956, 0.5998], ["C", "2i", 0.405, 0.5677, 0.0303], ["C", "2i", 0.4101, 0.756, 0.0552], ["C", "2i", 0.411, 0.5725, 0.5382], ["O", "2i", 0.0405, 0.44, 0.2106], ["O", "2i", 0.0491, 0.7928, 0.6915], ["O", "2i", 0.0525, 0.2221, 0.9003], ["O", "2i", 0.2509, 0.88, 0.0826], ["O", "2i", 0.2629, 0.0074, 0.6456], ["O", "2i", 0.3694, 0.1289, 0.3319], ["O", "2i", 0.4356, 0.2166, 0.9473]], "relaxed_in": "r²SCAN+rVV10", "starting_structure": "a measured one from the Crystallography Open Database"}, "values": {"is_altermagnet": false, "largest_spin_moment_within_a_sphere_μB": 4.18}, "ground_state": {"method": "r²SCAN+rVV10", "program": "dft", "energy_above_hull_meV_per_atom": 67, "magnetic_order": "antiferromagnetic"}, "notes_on_the_results": {"notes": ["In the calculated order, spins are opposed in all of the Mn–Mn pairs at 4.35 Å and in all at 5.34 Å. The real crystal's pattern can be another.", "It isn't an altermagnet, since an inversion takes one spin's atoms to the other's, which makes the two spins' bands the same at every k-point. None of the orders that were searched is one.", "The remaining notes are on the crystal's structure and ground state.", "Its volume ends 5% smaller than in the measured structure from which it began. The calculation leaves out thermal and zero-point expansion."]}}